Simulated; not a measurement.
{"formula": "La2Cu2O2TeSe", "space_group": "P4mm", "property": "lattice thermal conductivity", "of": {"temperature_K": 300}, "method": {"name": "harmonic phonons by finite displacements in r²SCAN", "program": "Our DFT code for the forces and phonopy 4.13 for the interpolation, with our own scripts for the force constants and sums", "known_error": "In our tests of r²SCAN, 11 of 136 crystals with a measured structure had an imaginary mode, and in 7 crystals whose lowest mode was at 20i to 73i cm⁻¹, VASP's lay within 9 cm⁻¹ of it."}, "notes": ["The values leave out spin–orbit coupling.", "The remaining notes are on the crystal's structure and ground state.", "r²SCAN binds monovalent Cu in oxides too weakly against divalent Cu and the metal, by about 0.1 eV for each Cu atom in our test against measurement. So it makes Cu₂O unstable against CuO and Cu, though the real one is stable.", "r²SCAN puts Cu's and Ag's filled d levels too high, so such a compound's gap is typically 0.6 to 1.1 eV too narrow, and can close.", "With spin–orbit coupling a gap in r²SCAN is usually too narrow, so it needn't be nearer the real one than the gap without."], "values": {"conductivity_W_per_m_K": null}, "structure": {"cell": {"a": 4.117, "c": 9.111}, "sites": [["La", "1a", 0, 0, 0], ["La", "1b", 0.5, 0.5, 0.2658], ["Cu", "2c", 0.5, 0, 0.6597], ["O", "2c", 0.5, 0, 0.134], ["Te", "1a", 0, 0, 0.4768], ["Se", "1b", 0.5, 0.5, 0.8172]], "relaxed_in": "r²SCAN", "starting_structure": "a calculated one from the Open Quantum Materials Database"}, "ground_state": {"method": "r²SCAN", "program": "our DFT code", "energy_above_hull_meV_per_atom": 9, "magnetic_order": "none"}, "notes_on_the_results": {"notes": ["No conductivity was calculated, since the Boltzmann equation needs every phonon to be real.", "There are imaginary modes at 1 of the 7 wavevectors that were calculated. The lowest calculated mode is 12i cm⁻¹ at Z. It has 38% of its kinetic energy on Cu, 31% on La, 15% on Te and 13% on Se, and moves the atoms mostly perpendicular to c. Cu moves furthest. So the crystal would probably distort at 0 K, unless zero-point motion prevents it. Heat can make such a structure stable, which harmonic phonons can't show."]}, "run_times": {"this_property": ["Our DFT code, r²SCAN single point, 13 runs (8 atoms, 144 k-points): 14 to 28 s each on 4 vCPUs (AMD EPYC), summing to 5.3 min.", "Our DFT code, r²SCAN single point, 44 runs: from 12 s (16 atoms, 72 k-points) to 49 s (32 atoms, 36 k-points) on 16 vCPUs (AMD EPYC), summing to 17 min.", "Our DFT code, r²SCAN DFPT permittivity and Born charges with their ground state (8 atoms, 100 k-points, 324-point k-mesh for the density and further k-points of its own for the field's response): 75 s on 4 vCPUs (AMD EPYC).", "phonopy, phonon spectrum and thermal properties from given force constants (8 atoms): 2 s on 4 vCPUs (AMD EPYC).", "phonopy, phonon density of states from given force constants (8 atoms): 2 s on 4 vCPUs (AMD EPYC).", "Together these used 4.9 vCPU-hours."]}}